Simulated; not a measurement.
{"formula": "SrAlF5", "space_group": "P2_1/c", "property": "point defect", "of": {"defect": "O on F's site", "site": ["F", "4e", 0.3704, 0.0122, 0.7757]}, "method": {"name": "HSE06 supercell at one k-point, with the atoms held where r²SCAN left them after a search in PBEsol, and corrected for its size", "program": "VASP 6.6.1, with our DFT code for the band gap and the permittivities, and pydefect 0.10.1 for the correction"}, "notes": ["Each charge's spin was chosen at a k-point that splits degenerate levels, and in PBEsol unless another came close there, so a higher one may be the true one. Only the nearest neighbours are listed, so longer bonds may be left out.", "The remaining notes are on the crystal's structure and ground state.", "The gap of a halide in r²SCAN is typically 25 to 35% too narrow, by our tests."], "caution": "Some of these results are doubtful; see the notes after them.", "structure": {"cell": {"a": 8.93, "b": 7.446, "c": 13.425, "beta": 127.51}, "sites": [["Sr", "4e", 0.1752, 0.2183, 0.3595], ["Sr", "4e", 0.2642, 0.7202, 0.5395], ["Al", "4e", 0.2961, 0.206, 0.6641], ["Al", "4e", 0.3052, 0.6962, 0.3133], ["F", "4e", 0.0747, 0.2142, 0.6367], ["F", "4e", 0.1179, 0.7303, 0.1507], ["F", "4e", 0.1517, 0.5616, 0.3314], ["F", "4e", 0.2226, 0.611, 0.8489], ["F", "4e", 0.2295, 0.0511, 0.5428], ["F", "4e", 0.2392, 0.1111, 0.0604], ["F", "4e", 0.3704, 0.0122, 0.7757], ["F", "4e", 0.3978, 0.1628, 0.3023], ["F", "4e", 0.458, 0.6901, 0.7865], ["F", "4e", 0.4906, 0.6811, 0.4766]], "relaxed_in": "r²SCAN", "starting_structure": "a measured one from the Crystallography Open Database"}, "values": {"host_band_gap_eV": 9.82, "stable_charges": [1, 0, -1], "transition_levels": [{"charges": "+1/0", "above_valence_band_eV": 1.63, "below_conduction_band_eV": 8.19}, {"charges": "0/-1", "above_valence_band_eV": 4.23, "below_conduction_band_eV": 5.58}]}, "ground_state": {"method": "r²SCAN", "program": "our DFT code", "energy_above_hull_meV_per_atom": 0, "magnetic_order": "none"}, "notes_on_the_results": {"notes": ["Charges from +1 to −1 were calculated, in a supercell of 112 atoms whose images lie 11.6 Å apart. There, at one mean-value k-point, away from Γ, VASP relaxed 13 defect structures with PBEsol, and then, with r²SCAN, the best at each charge that the defect held. A relaxation stops, often at its first step in the second functional, once it is predicted to gain under 4 meV more in the first or 8 meV in the second, and that gain is counted. One that runs out of steps may have up to 50 meV left. The size correction (after Kumagai and Oba) uses a static permittivity of 6.6 to 7.2 by axis. Of three sites it is on the one that is lowest at a charge of −1, by 0.60 and 0.70 eV in PBEsol. Its other charges were started only there, and on another site its levels may differ. Of the ten sites that F has, only three were calculated.", "VASP then ran HSE06 on three of the defect's structures and on the perfect cell, with the atoms held. Those are the states that were stable in r²SCAN or might become so, and the hybrid hasn't tested any other charge. The valence-band top is the perfect cell's highest level, moved by r²SCAN's step from its k-point to the true top, and the gap of 9.8 eV is HSE06's by our DFT code.", "As the Fermi level rises through the gap, the defect's charge goes from +1 to 0, then −1. (+1/0) lies 1.63 eV above the valence-band top and 8.19 eV below the conduction-band bottom. (0/−1) lies 4.23 eV above the valence-band top and 5.58 eV below the conduction-band bottom.", "Counting from the valence-band top, the study from r²SCAN's energies, in the same gap, has (+1/0) at 1.76 eV; (0/−1) at 4.24 eV.", "At a charge of −1, it has 2 Al at 1.76 Å, where F had 2 Al at 1.83 to 1.89 Å. At a charge of 0, with one unpaired electron and 89% of the atoms' spin on one O, it has 2 Al at 1.88 to 1.91 Å, where F had 2 Al at 1.83 to 1.89 Å. At a charge of +1, with two unpaired electrons and 80% of the atoms' spin on one O, it has 2 Al at 2.00 Å and 2 F at 2.31 to 2.35 Å, where F had 2 Al at 1.83 to 1.89 Å and 1 F at 2.44 Å.", "In the study in r²SCAN, the last hole at a charge of +1 is bound hardly more deeply, if at all, than one that traps itself in the perfect crystal, which gains 1.99 eV with its self-interaction avoided. So it may belong or pass to the host, and that charge may not be stable. HSE06 often makes so wide a gap too narrow, by a few tenths of an eV or, in the widest, by over 2 eV, so levels may lie further from one edge or both than is given, and one just inside the true gap may be missed."], "on_the_method": {"known_error": "Only two deep acceptors' levels were checked, which were 0.06 and 0.13 eV deeper than measured."}}, "run_times": {"this_property": ["Our DFT code, r²SCAN single point (56 atoms, 18 k-points): 13 s on 16 vCPUs (Intel Xeon).", "Our DFT code, HSE06 single point with band energies (56 atoms, 8 k-points, bands at 2 k-points): 1.7 min on 32 vCPUs (AMD EPYC).", "Our DFT code, r²SCAN single point with band energies (56 atoms, 36 k-points, bands at 4 k-points): 33 s on 16 vCPUs (Intel Xeon).", "Our DFT code, r²SCAN DFPT Γ-point phonons, permittivity and Born charges with their ground state (56 atoms, 18 k-points, further k-points of its own for the field's response): 5.7 min on 16 vCPUs (Intel Xeon).", "pydefect, finite-size charge corrections, 14 runs: 2 to 3 s each on 4 vCPUs, summing to 31 s.", "Its runs, timed or not, include those on the perfect crystal, and the semilocal search for the defect's structures."]}}